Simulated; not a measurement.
{"formula": "EuCl3", "space_group": "P2_1/m", "property": "band gap", "method": {"name": "HSE06, without phonons or spin–orbit coupling", "program": "dft", "known_error": "We have no test on trivalent europium, whose empty 4f level may set the gap, and in our tests on three chalcogenides of divalent europium, whose gaps start from 4f levels, HSE06 was 1 to 1.5 eV narrower than the measured gap."}, "notes": ["The least direct gap is taken within one spin.", "HSE06 with spin–orbit coupling isn't set up here for magnets.", "Spin–orbit coupling, which is left out, splits a partly filled f shell, and may change this gap markedly.", "Coordinates of k are in the reciprocal axes of the conventional cell.", "The remaining notes are on the crystal's structure and ground state.", "r²SCAN puts Eu's filled 4f levels too high, which narrows the gap of a compound of divalent Eu or closes it, and its volume can be 5% too small. It also binds trivalent Eu too weakly, by about 0.6 eV for each Eu atom beyond its usual error, in our test against measurement.", "r²SCAN+rVV10 can choose the wrong magnetic order, or give one to a crystal that really has none."], "caution": "The crystal's structure or ground state is in some doubt; see the notes after the results.", "structure": {"cell": {"a": 7.279, "b": 4.193, "c": 7.412, "beta": 119.69}, "sites": [["Eu", "2e", 0.1658, 0.25, 0.3297], ["Cl", "2e", 0.1155, 0.25, 0.9136], ["Cl", "2e", 0.579, 0.25, 0.6988], ["Cl", "2e", 0.8055, 0.25, 0.3939]], "relaxed_in": "r²SCAN+rVV10", "starting_structure": "a calculated one from the Materials Project"}, "values": {"band_gap_eV": 1.49, "gap_type": "indirect", "valence_top_at": "zone-boundary point k = (0, 0, 0.5)", "conduction_bottom_at": "zone-boundary point k = (0.5, 0, 0)", "least_direct_gap_eV": 1.52, "least_direct_gap_at": "zone-boundary point k = (0.5, 0, 0)", "band_gap_with_spin_orbit_eV": null}, "ground_state": {"method": "r²SCAN+rVV10", "program": "dft", "energy_above_hull_meV_per_atom": 31, "band_gap_eV": 0.09, "magnetic_order": "ferromagnetic"}, "notes_on_the_results": {"notes": ["Both edges belong to the majority spin.", "The remaining notes are on the crystal's structure and ground state.", "Its Eu has a moment of about 6 μB, which marks it as trivalent, or nearly so. The real trivalent ion has no moment in its ground state, since its orbital moment, which is left out here, cancels its spin. r²SCAN+rVV10 also puts its one empty majority-spin 4f level at or just above the Fermi level, which closes any real gap or makes it far too narrow."]}, "run_times": {"this_property": ["HSE06 single point with band energies (8 atoms, 45 k-points, bands at 13 k-points, spin-polarised): 39 s on 16 vCPUs (AMD EPYC)."]}}